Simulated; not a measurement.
{"formula": "Cs2Zn2CrTe4", "space_group": "C2/m", "property": "relaxed structure and formation energy", "method": {"name": "r²SCAN+rVV10", "program": "dft"}, "notes": ["A learned potential took the relaxation's first steps, and DFT finished it. No distortion of lower symmetry was looked for, except any that an order of spins or orbitals brings, so the crystal may be unstable against one.", "The values with spin–orbit coupling rest on a further run, with no atom moved and the spins started along c. All the others leave it out.", "The hull is built from a list of measured and predicted phases of these elements, in the same method. Most of those were relaxed by a learned potential and then loosely by DFT, which in a few left the potential's cell as it was.", "In our tests the cohesive energies of 22 transition metals missed by 0.4 eV per atom on average, and a compound carries its elements' errors in proportion.", "A label such as Te1 counts that element's sites, in the structure's order.", "Our list of phases has no other structure of this formula, so none was compared.", "Its gap is called direct or indirect in the zone of the magnetic cell, which is twice as large as the crystal's primitive cell and folds its bands.", "Without a U, the gap in r²SCAN+rVV10 of a compound with moments on an open d shell can be several times too narrow.", "r²SCAN+rVV10 can choose the wrong magnetic order, or give one to a crystal that really has none.", "r²SCAN puts the magnetic metals Cr, Fe and Co too low in energy beside many of their compounds, so this crystal's energy above the hull may be too high."], "structure": {"cell": {"a": 17.391, "b": 4.238, "c": 8.474, "beta": 106.8}, "sites": [["Cs", "4i", 0.1245, 0, 0.544], ["Zn", "4i", 0.3283, 0, 0.0205], ["Cr", "2a", 0, 0, 0], ["Te", "4i", 0.2097, 0, 0.1764], ["Te", "4i", 0.4794, 0, 0.2021]], "relaxed_in": "r²SCAN+rVV10", "before_relaxation": {"source": "a calculated one from the Alexandria database", "space_group": "C2/m", "cell": {"a": 18.041, "b": 4.289, "c": 8.538, "beta": 106.87}, "sites": [["Cs", "4i", 0.1237, 0, 0.5404], ["Zn", "4i", 0.327, 0, 0.0177], ["Cr", "2a", 0, 0, 0], ["Te", "4i", 0.2129, 0, 0.1789], ["Te", "4i", 0.4761, 0, 0.1943]]}}, "values": {"formation_energy_eV_per_atom": -0.795, "energy_above_hull_meV_per_atom": 26, "cohesive_energy_eV_per_atom": 2.87, "band_gap_eV": 1.32, "gap_is_direct": false, "least_direct_gap_eV": 1.37, "density_g_per_cm3": 5.33, "volume_Å3_per_atom": 33.22, "magnetic_order": "antiferromagnetic", "kind_of_order_is_decided_in_this_method": true, "net_moment_μB_per_formula_unit": 0.0, "formation_energy_with_spin_orbit_eV_per_atom": -0.788, "band_gap_with_spin_orbit_eV": 1.31, "dimensions_of_bonding": 3, "is_polar": false, "nearest_neighbours_Å": {"Zn–Te": 2.63, "Cr–Te": 2.81, "Cs–Te": 3.8}, "neighbours": {"Cs": "7 Te at 3.80 to 3.88 Å", "Zn": "4 Te (1 at 2.63, 2 at 2.66 and 1 at 2.75 Å) [ZnTe₄ tetrahedron, angles 102 to 119°]", "Cr": "6 Te (4 at 2.81 and 2 at 3.52 Å) [CrTe₆ octahedron, uneven bonds, angles 82 to 98°]", "Te1": "3 Zn (2 at 2.66 and 1 at 2.75 Å), 1 Cr at 3.52 Å and 3 Cs (2 at 3.80 and 1 at 3.82 Å)", "Te2": "1 Zn at 2.63 Å, 2 Cr at 2.81 Å and 4 Cs (2 at 3.83 and 2 at 3.88 Å)"}, "shortest_distances_of_other_pairs_Å": {"Zn–Zn": 3.39, "Zn–Cr": 3.71}, "lowest_mixture_of_other_formulas": [{"formula": "Cs2Zn3Te4", "space_group": "Ibam", "share_of_atoms": 0.556, "formation_energy_eV_per_atom": -0.86, "structure_is_by_analogy": true}, {"formula": "CsCr3Te5", "space_group": "C2/m", "share_of_atoms": 0.222, "formation_energy_eV_per_atom": -0.646, "structure_is_by_analogy": true}, {"formula": "Cs2ZnTe2", "space_group": "Ibam", "share_of_atoms": 0.185, "formation_energy_eV_per_atom": -1.08, "structure_is_by_analogy": true}, {"formula": "Cr", "share_of_atoms": 0.037}], "energy_above_that_mixture_meV_per_atom": 26}, "notes_on_the_results": {"notes": ["Through its 4 Te, Zn shares edges with 2 Zn and 2 Cr, and corners with 2 Zn (Zn–Te–Zn 106°) and 1 Cr. Through its 6 Te, Cr shares edges with 4 Zn and 2 Cr, and corners with 2 Zn. That count leaves out Cs.", "The formation energy is relative to bcc Cs, hcp Zn, antiferromagnetic bcc Cr and trigonal Te."], "on_the_method": {"known_error": "On compounds with a large volume per atom in our tests, it missed measured formation enthalpies by 0.06 eV per atom and volumes by 1.7% on average. Its competing phases and elements may have used any of our builds. Put on one zero, their energies agreed within 0.13 meV per atom in nine of ten, but about one magnetic run in fifty ended in another state."}}, "run_times": {"relaxation_and_ground_state": ["The learned potential PET-OMat, first guess at the structure, which DFT may not use (9 atoms): 11 s on 4 vCPUs (AMD EPYC).", "r²SCAN+rVV10 single point, 8 runs (spin-polarised): from 8 s (9 atoms, 24 k-points, light settings) to 20 s (9 atoms, 36 k-points) on 4 vCPUs (Intel Xeon), summing to 1.9 min.", "r²SCAN+rVV10 single point, 5 runs (spin-polarised): from 8 s (18 atoms, 18 k-points, light settings) to 23 s (18 atoms, 81 k-points) on 16 vCPUs (Intel Xeon), summing to 86 s.", "r²SCAN+rVV10 relaxation (9 atoms, 36 k-points, spin-polarised, 6 steps): 16 s on 16 vCPUs (Intel Xeon).", "r²SCAN+rVV10 single point with band energies, 4 runs (18 atoms, spin-polarised): from 24 s (81 k-points, bands at 61 k-points) to 42 s (81 k-points, bands at 36 k-points) on 16 vCPUs, summing to 2.1 min.", "r²SCAN+rVV10+SOC single point with band energies (18 atoms, 12 k-points, bands at 15 k-points): 59 s on 16 vCPUs (Intel Xeon).", "Together these used 85 vCPU-minutes."]}}